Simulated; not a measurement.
{"title": "Diffusion of Ni through MoP, by Mo vacancies", "series": ["Guests in MoP, on the Mo site", "Ni in conducting borides, oxides and phosphides, on a metal's site"], "method": "Plane-wave PAW DFT in our DFT code, in a neutral periodic cell of the ideal crystal, of fixed size, at 0 K, with no zero-point energy or spin–orbit coupling. The learned potentials PET-MAD-S 1.6 and PET-OMat-S 1.0 proposed starting structures, and give none of the values. r²SCAN relaxed them with quicker settings: a 2×2×2 k-mesh, a smearing of 0.2 eV, coarser grids, larger cores for a host's late metals, and plane waves that fade out around 390 eV. r²SCAN's energies are single points at those structures, on a 5×5×5 mesh (interpolated from a coarser one) with that cutoff at 510 eV and a search for lower electronic and magnetic states, and are extrapolated from a smearing of 0.1 eV to none. PBEsol, RPBE and optB86b-vdW gave single points on the coarse mesh, with spin only where r²SCAN has moments and with those structures stretched to each one's own lattice, and take r²SCAN's correction for the mesh. ", "search": "As the barrier was high, each potential led a search of its own. In the one that is kept, the potential found 14 forms and tried 148 paths between them. Over both, r²SCAN made 28 relaxations, screened the saddles that could matter by single points, and made 28 climbing-image elastic bands, from bent starts. No saddle's vibrations were calculated. The search allows one vacancy, within 5.8 Å of the guest, and at most one host atom on a wrong site, so it leaves out clusters of vacancies. This is diffusion through the perfect lattice, while in a real film grain boundaries are often much faster.", "definitions": "The migration barrier is the highest saddle of the lowest path found on which the guest can travel without end, over the defect's lowest form. The pair has to travel as a whole, so the vacancy must also get round the guest, or leave it and come back. A binding energy is positive where the two attract. The activation energies are the highest saddle over the lone guest on its site, with and without the cost of making the vacancy, and hold at low temperature while few guests are paired. But where a vacancy costs less than the binding energy, most guests on these sites are paired in equilibrium, so the one with equilibrium vacancies counts from the pair, and equals the migration barrier. Clusters aren't allowed for. A guest that prefers another sort of site has to pay that difference too. A removed host atom goes to a reservoir at either of two limits. Each is where the host meets that pure element (body-centred cubic Mo; black P) or, if that comes first, where the other element's vacancies cost nothing. Each method has its own limits, which are named as in r²SCAN. These are outer bounds, which ignore antisites, the host's other compounds and any that the guest would form. A relaxation volume is by how much the defect would swell the crystal at a fixed shape (which the bulk modulus also assumes), and directions are on the conventional cell's three axes.", "known_errors": "Against measurements, the main method's activation energies with equilibrium vacancies, taken at a pure element's chemical potential or midway between the two and not at these records' narrower limits, were 51% off on average (2.25 eV, and at worst 101% too high, for Mo in MoSi₂) for 10 cases in TiC, ZrC, NbC, NiAl, MoSi₂, TiSi₂, CoSi₂ and TiN, and 9 were too high. That misses our mark for the values. The other functionals erred alike. The cell's size and the search's limits explain a part. The rest, which wasn't tested, is probably that real samples are off stoichiometry, and diffuse by clusters of defects or along boundaries. So diffusion in a real film may be many decades faster. The barrier wasn't checked apart from the other terms. In tests, a final mesh 1.6 times as dense moved 9 barriers by 0.01 eV on average (0.4% of their size, and 0.03 eV at most), and 21 vacancies' formation energies by 0.03 eV on average (1.4% of their size, and 0.13 eV at most). Cells of twice the size moved 14 barriers by 0.09 eV on average (3.0% of their size, and 0.39 eV at most), and 12 vacancies' formation energies by 0.07 eV on average (2.3% of their size, and 0.29 eV at most). VASP in our DFT code's place moved 7 barriers by 0.01 eV on average (0.3% of their size, and 0.02 eV at most), and 4 vacancies' formation energies by 0.01 eV on average (0.3% of their size, and 0.02 eV at most). The search can miss a lower path or form. Of 53 routes that a test searched again, twice as hard and with other potentials, 4 ended with a saddle or a resting form over 0.1 eV lower, and 2 with one that much higher, by up to 23% of the barrier. Binding energies are less sure in proportion. The denser mesh moved 7 of them by 0.03 eV on average (9% of their size, and 0.06 eV at most), and the larger cells moved 10 by 0.04 eV (10%, and 0.14 eV at most).", "host": {"name": "MoP", "structure": "WC type", "space_group": "P-6m2 (187)", "r²SCAN lattice constants, Å": [3.236, 3.236, 3.181], "r²SCAN bulk modulus, GPa": 233, "supercell": "128 sites, at least 12.73 Å from their images", "formation energy, eV per atom": {"r²SCAN": -0.71, "PBEsol": -0.76, "RPBE": -0.63, "optB86b-vdW": -0.69}, "r²SCAN mean Bader charges, e": {"Mo": 0.81, "P": -0.81}, "r²SCAN chemical potentials, in eV from the pure elements'": {"Mo-rich": {"Mo": 0.0, "P": -1.41}, "P-rich": {"Mo": -1.41, "P": 0.0}}}, "values": {"migration barrier, eV": {"r²SCAN": 3.77, "PBEsol": 3.83, "RPBE": 3.56, "optB86b-vdW": 3.68}, "vacancy's formation energy, eV": {"against pure Mo": {"r²SCAN": 2.31, "PBEsol": 2.41, "RPBE": 2.08, "optB86b-vdW": 2.24}, "Mo-rich": {"r²SCAN": 2.31, "PBEsol": 2.41, "RPBE": 2.08, "optB86b-vdW": 2.24}, "P-rich": {"r²SCAN": 0.9, "PBEsol": 0.88, "RPBE": 0.82, "optB86b-vdW": 0.87}}, "activation energy with equilibrium vacancies, eV": {"Mo-rich": {"r²SCAN": 5.95, "PBEsol": 6.14, "RPBE": 5.51, "optB86b-vdW": 5.8}, "P-rich": {"r²SCAN": 4.54, "PBEsol": 4.61, "RPBE": 4.26, "optB86b-vdW": 4.43}}, "binding energy of the lowest pair, eV": {"r²SCAN": 0.13, "PBEsol": 0.1, "RPBE": 0.13, "optB86b-vdW": 0.11}, "activation energy at a fixed concentration of vacancies, eV": {"r²SCAN": 3.64, "PBEsol": 3.73, "RPBE": 3.43, "optB86b-vdW": 3.57}, "r²SCAN binding energy of a pair 5.6 Å apart, partly with the quicker settings, eV": 0.01, "the path's highest hop that moves the guest": {"in which": "the guest moves 3.33 Å", "its top over the lowest pair, eV": {"r²SCAN": 0.58, "PBEsol": 0.61, "RPBE": 0.57, "optB86b-vdW": 0.57}}, "directions": "That barrier is for travel within the (0 0 1) plane or any equivalent. A vacancy that goes further than 5.8 Å from the guest wasn't tried, and might open more directions at that barrier.", "migration barrier in all three dimensions (an upper bound), eV": {"r²SCAN": 4.79, "PBEsol": 4.71, "RPBE": 4.52, "optB86b-vdW": 4.65}, "agreement": "r²SCAN, PBEsol, RPBE and optB86b-vdW put the migration barrier from 3.56 to 3.83 eV, a spread of 7% of r²SCAN's value."}, "rates": {"about": "Each is log₁₀ of a rate in s⁻¹, as ν exp(−E/kT) with that functional's energy. ν is 8.2 THz, the frequency in a sine-shaped well of the limiting hop's r²SCAN height, length and mass. That leaves out the entropy and the number of equivalent hops, which can add two or more decades, and an error of 0.1 eV is 0.75 decades at 400 °C.", "one pair's passages over the highest saddle": {"100 °C": {"r²SCAN": -38.0, "PBEsol": -38.8, "RPBE": -35.2, "optB86b-vdW": -36.8}, "400 °C": {"r²SCAN": -15.3, "PBEsol": -15.8, "RPBE": -13.7, "optB86b-vdW": -14.6}, "800 °C": {"r²SCAN": -4.8, "PBEsol": -5.1, "RPBE": -3.8, "optB86b-vdW": -4.4}}}, "the lowest form, in r²SCAN": {"form": "The guest is on a site of Mo, 0.27 Å from its centre. Empty site: Mo (3.3 Å from the guest).", "guest's nearest atoms' distances, Å": {"P": [2.25, 2.26, 2.34, 2.54, 2.57, 2.71], "Mo": [2.92]}, "guest's Bader charge, e": 0.27, "guest's Bader volume, Å³": 11.3, "guest's moment, μB": 0.0, "relaxation volume, Å³": -4.3, "atoms around the guest (x y z from it, Å)": "P 0.07 1.82 -1.32; P -1.56 -0.95 -1.34; P 1.67 -0.96 -1.33; P 0.07 1.76 1.83; P -1.52 -0.93 1.85; P 1.67 -0.98 1.90; Mo 0.05 -0.04 -2.92; Mo -1.56 2.77 0.27; Mo -3.20 -0.03 0.27; Mo -1.58 -2.83 0.27; Mo 1.67 2.80 0.27; Mo 1.66 -2.83 0.27; Mo 0.05 -0.04 3.45"}, "the highest saddle, in r²SCAN": {"on a hop in which": "an atom of Mo moves 1.66 Å", "that atom's nearest atoms' distances, Å": {"P": [2.25, 2.3, 2.53, 2.64, 2.85], "Mo": [2.68]}, "guest's nearest atoms' distances, Å": {"P": [2.28, 2.29, 2.35, 2.52, 2.54, 2.61]}, "guest's Bader charge, e": 0.26, "guest's Bader volume, Å³": 11.4, "guest's moment, μB": 0.05, "relaxation volume, Å³": 1.5, "atoms around the guest (x y z from it, Å)": "P 0.07 1.80 1.40; P -1.54 -0.99 1.39; P 1.53 -0.94 1.51; P 0.06 1.76 -1.81; P -1.51 -0.97 -1.80; P 1.44 -0.93 -1.96; Mo 0.01 -0.02 3.01; Mo -1.55 2.75 -0.21; Mo -3.17 -0.05 -0.21; Mo 2.90 -1.31 -0.30; Mo 1.68 2.74 -0.22; Mo -1.56 -2.86 -0.22; Mo -0.02 -0.01 -3.47"}, "path": {"about": "Energies here are r²SCAN's with the quicker settings, over form A, which is the lowest with the final ones. These hops can be repeated without end, and each round advances the guest by 2.8 Å along [2 1 0] on average.", "forms": {"A": {"energy, eV": 0.0, "form": "The guest is on a site of Mo, 0.27 Å from its centre. Empty site: Mo (3.3 Å from the guest)."}, "B": {"energy, eV": 3.56, "form": "The guest is on a site of Mo, 0.23 Å from its centre. Empty or shared sites: Mo (3.2 Å from the guest), Mo (3.2 Å from the guest). An atom of Mo (3.2 Å from the guest) lies off the sites, 2.23 Å from an atom of P."}, "C": {"energy, eV": 3.09, "form": "The guest is on a site of Mo, 0.56 Å from its centre. Empty or shared sites: Mo (3.5 Å from the guest), Mo (3.7 Å from the guest). An atom of Mo (2.7 Å from the guest) lies off the sites, 2.22 Å from an atom of P."}}, "hops": [{"from": "A", "to": "B", "in which": "an atom of Mo moves 1.66 Å", "top, eV": 3.67}, {"from": "B", "to": "A", "in which": "an atom of Mo moves 1.66 Å", "top, eV": 3.67}, {"from": "A", "to": "C", "in which": "an atom of Mo moves 1.79 Å", "top, eV": 3.53}, {"from": "C", "to": "A", "in which": "an atom of Mo moves 1.94 Å", "top, eV": 3.53}, {"from": "A", "to": "A", "in which": "the guest moves 3.33 Å", "top, eV": 0.58}]}, "run_times": ["r²SCAN relaxation of the perfect supercell, in our DFT code (128 atoms): 72 s on 16 vCPUs (AMD EPYC).", "r²SCAN single points at the full cutoff, on the fine mesh with a search for lower electronic states, and on the coarse mesh, in our DFT code, 3 runs (127 to 128 atoms): 601 to 752 s each on 32 vCPUs (AMD EPYC, Intel Xeon).", "single points in PBEsol, RPBE, optB86b-vdW, in our DFT code, 3 runs (127 to 128 atoms): 241 to 864 s each on 8 vCPUs (AMD EPYC, Intel Xeon).", "relaxations of a reference crystal or molecule in each functional, in our DFT code, 8 runs (1 to 8 atoms): 6 to 78 s each on 8 vCPUs (AMD EPYC).", "a search for forms and paths with the learned potential PET-OMat-S 1.0, which only proposes structures (127 atoms): 776 s on 8 vCPUs (Intel Xeon).", "a stretch of the search for the lowest path, which is many r²SCAN relaxations and elastic bands, in our DFT code, 5 runs (127 atoms): 2,782 to 8,086 s each on 16 vCPUs (AMD EPYC, Intel Xeon).", "a stretch of the search for the lowest path, which is many r²SCAN relaxations and elastic bands, in our DFT code, 2 runs (127 atoms): 798 to 1,689 s each on one H100.", "a search for forms and paths with the learned potential PET-MAD-S 1.6, which only proposes structures (127 atoms): 3,002 s on 8 vCPUs (Intel Xeon).", "r²SCAN single points at the full cutoff, on the fine mesh with a search for lower electronic states, and on the coarse mesh, in our DFT code, 5 runs (127 atoms): 33 to 81 s each on one H100.", "single points in PBEsol, RPBE, optB86b-vdW, in our DFT code (127 atoms): 111 s on one H100.", "single points in HSE06, in our DFT code (127 atoms): 276 s on one H100.", "a search for single sites' forms with the learned potential PET-OMat-S 1.0, which only proposes structures, 2 runs (127 to 128 atoms): 62 to 412 s each on 4 vCPUs (AMD EPYC, Intel Xeon).", "r²SCAN relaxations of one site, in our DFT code, 2 runs (127 to 128 atoms): 73 to 599 s each on 8 vCPUs (AMD EPYC, Intel Xeon)."]}